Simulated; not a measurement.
{"formula": "NaCdSb", "space_group": "Pnma", "property": "orbital make-up of the electronic states", "method": {"name": "r²SCAN+rVV10, with Löwdin's projections of the states", "program": "our DFT code", "known_error": "In our tests on 61 crystals, our DFT code and VASP agreed within 0.05 eV on a centre and 1 point on a share nine times in ten, but another choice of orbitals often changes a share by 10 to 60% of itself, and typically moves a centre by 0.1 eV, or by 0.3 for an early metal's d and 0.7 for a metal's p."}, "notes": ["Our DFT code projects the states on free atoms' orbitals, made orthogonal by Löwdin's method, and our own script averages over energy, so counts and shares are approximate.", "A shell's centre is the mean energy of the middle 80% of its filled states, over all its element's atoms, and its marks are the means around their 10% and 90% points. Its count includes its share of the bonds, so a formally empty shell has one too.", "In our tests against measurement (in arXiv:1505.05245 and arXiv:2007.11150), r²SCAN put the d states of Zn and Cd 1.6 to 3.2 eV too high.", "Energies are from the valence-band top, and states are counted down to −17 eV. A shell may have gaps between its marks, so its centre is a mean and needn't be a level. Weight in a distant band can pull a mark far out, and the centre too.", "The shares of the highest filled and the lowest empty state are means over any states that are degenerate with them. Those within 0.3 eV can differ, since a flatter band nearby can outweigh that state.", "These states are calculated without spin–orbit coupling, which would split Sb 5p, and could mix or swap the make-up of the band edges.", "The remaining notes are on the crystal's structure and ground state.", "A real form can lie above another if it is made at high pressure or temperature. DFT can also misrank two forms, as r²SCAN puts rutile above anatase, and hcp Co above bcc.", "The ground state's two gaps alone don't show whether spin–orbit coupling has inverted the bands.", "With spin–orbit coupling a gap in r²SCAN+rVV10 is usually too narrow, unless the bands are inverted, so it needn't be nearer the real one than the gap without."], "caution": "Some of these results are doubtful; see the notes after them.", "values": {"filled_shells": {"Cd 4d": {"electrons_per_atom": 10.0, "centre_eV": -9.24, "lower_mark_eV": -9.7, "upper_mark_eV": -8.8}, "Sb 5s": {"electrons_per_atom": 1.8, "centre_eV": -9.31, "lower_mark_eV": -10.3, "upper_mark_eV": -5.7}, "Sb 5p": {"electrons_per_atom": 4.6, "centre_eV": -2.3, "lower_mark_eV": -4.7, "upper_mark_eV": -0.8}}, "shares_within_0.3_eV_of_the_valence_band_top_percent": {"Sb 5p": 94, "Cd 4d": 3, "the rest": 3}, "shares_within_0.3_eV_of_the_conduction_band_bottom_percent": {"Sb 5p": 23, "Sb 5s": 10, "the rest": 67}, "shares_of_the_highest_filled_state_percent": {"Sb 5p": 95, "Cd 4d": 3, "the rest": 2}, "shares_of_the_lowest_empty_state_percent": {"Sb 5p": 17, "Sb 5s": 12, "the rest": 71}}, "structure": {"cell": {"a": 7.922, "b": 4.71, "c": 8.49}, "sites": [["Na", "4c", 0.0148, 0.25, 0.1806], ["Cd", "4c", 0.1495, 0.25, 0.5761], ["Sb", "4c", 0.2747, 0.25, 0.8943]], "relaxed_in": "r²SCAN+rVV10", "starting_structure": "a calculated one from the Materials Project"}, "ground_state": {"method": "r²SCAN+rVV10", "program": "our DFT code", "energy_above_hull_meV_per_atom": 10, "magnetic_order": "none"}, "notes_on_the_results": {"notes": ["The rest of the states lies in shells that aren't named, such as most elements' outer s, or in no orbital, as between the atoms. At the conduction-band bottom it is so large that the named shells are a poor description. Most metals' empty p shells aren't projected on, so their neighbours' counts and shares take in part of that weight.", "The remaining notes are on the crystal's structure and ground state.", "The crystal lies 10 meV per atom above another structure of this formula, one from our own calculations in space group P6_3mc.", "In r²SCAN+rVV10, a gap as narrow as this crystal's is often half the real one, or less."]}, "run_times": {"this_property": ["Our DFT code, r²SCAN+rVV10 single point with density of states (12 atoms, 96 k-points, 588-point k-mesh for the density of states): 31 s on 16 vCPUs (AMD EPYC)."]}}